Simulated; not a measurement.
{"formula": "Na2CuHgCl6", "space_group": "P1", "property": "altermagnetism and spin splitting", "method": {"name": "r²SCAN+U+rVV10 (U = 3 eV on Cu)", "program": "dft", "known_error": "Its classing of a given order agreed with a second analysis for all 137 antiferromagnets in our tests, so it is as sure as the calculated order and structure."}, "notes": ["In the calculated order, spins are opposed in all of the Cu–Cu pairs at 6.52 Å and in none at 6.71 Å. The real crystal's pattern can be another.", "The values leave out spin–orbit coupling.", "The remaining notes are on the crystal's structure and ground state.", "In our tests on five chlorides and bromides, the gap in r²SCAN with a U was up to 1.5 eV too narrow.", "r²SCAN+U+rVV10 can choose the wrong magnetic order, or give one to a crystal that really has none."], "structure": {"cell": {"a": 6.52, "b": 6.71, "c": 6.947, "alpha": 66.34, "beta": 63.98, "gamma": 63.95}, "sites": [["Na", "1a", 0, 0, 0], ["Na", "1a", 0.4654, 0.5222, 0.5268], ["Cu", "1a", 0.6787, 0.6825, 0.9426], ["Hg", "1a", 0.1876, 0.2014, 0.4152], ["Cl", "1a", 0.3215, 0.6038, 0.1646], ["Cl", "1a", 0.4063, 0.096, 0.6633], ["Cl", "1a", 0.5908, 0.8951, 0.1778], ["Cl", "1a", 0.767, 0.4398, 0.7423], ["Cl", "1a", 0.916, 0.2932, 0.226], ["Cl", "1a", 1.0149, 0.7896, 0.7192]], "relaxed_in": "r²SCAN+U+rVV10 (U = 3 eV on Cu)", "starting_structure": "a calculated one from the Alexandria database"}, "values": {"is_altermagnet": false, "largest_spin_moment_within_a_sphere_μB": 0.58}, "ground_state": {"method": "r²SCAN+U+rVV10", "program": "dft", "energy_above_hull_meV_per_atom": 39, "magnetic_order": "antiferromagnetic"}, "notes_on_the_results": {"notes": ["It isn't an altermagnet, since a translation takes one spin's atoms to the other's, which makes the two spins' bands the same at every k-point. None of the orders that were searched is one."]}}